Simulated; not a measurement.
{"formula": "Y2Pt2Si3", "space_group": "Cmcm", "property": "plasma frequency and Fermi velocity", "method": {"name": "r²SCAN", "program": "The DFT code and BoltzTraP2 26.3.1", "known_error": "In our tests on 28 metals, its plasma frequencies missed the measured ones by 13% in the median and were mostly too high, most of all in the magnets Fe and FeSn, at 1.7 and 2.6 times the measured."}, "notes": ["BoltzTraP2 interpolated the bands from 1018 irreducible k-points. The sums over the Fermi surface are at 300 K, without spin–orbit coupling. The plasma frequency is Drude's, unscreened. All electrons are taken to have one mean free path λ, which isn't calculated. Correlations that make electrons heavier are left out."], "structure": {"cell": {"a": 4.159, "b": 17.538, "c": 6.892}, "sites": [["Y", "4c", 0, 0.0549, 0.25], ["Y", "4c", 0, 0.8471, 0.25], ["Pt", "8f", 0, 0.3086, 0.5465], ["Si", "4c", 0, 0.2262, 0.25], ["Si", "8f", 0, 0.4398, 0.072]], "relaxed_in": "r²SCAN", "starting_structure": "a calculated one from the Alexandria database"}, "values": {"plasma_frequency_eV": 2.56, "rms_fermi_velocity_1e5_m_per_s": 3.56, "resistivity_times_mean_free_path_1e-16_ohm_m2": 30.7, "lowest_plasma_frequency_eV": 1.92, "highest_plasma_frequency_eV": 3.14, "resistivity_times_mean_free_path_along_best_axis_1e-16_ohm_m2": 21.5, "resistivity_times_mean_free_path_along_worst_axis_1e-16_ohm_m2": 45.0}, "ground_state": {"method": "r²SCAN", "program": "dft", "energy_above_hull_meV_per_atom": 77, "magnetic_order": "none"}, "notes_on_the_results": {"notes": ["The plasma frequency is 3.14 eV along a, 2.46 along b and 1.92 along c, with a root mean square of 2.56. On their own k-mesh, these sums have 0.35 states per eV and atom at the Fermi level.", "The resistivity times λ is 21.5 × 10⁻¹⁶ Ω m² along a, 34.4 along b and 45.0 along c, with a harmonic mean of 30.7."]}, "run_times": {"this_property": ["r²SCAN single point with band energies, 7 runs (14 atoms, 200 k-points): from 10 s (bands at 80 k-points) to 31 s (bands at 1,018 k-points) on 16 vCPUs (AMD EPYC), summing to 2.2 min.", "BoltzTraP2, band interpolation and Boltzmann transport, 4 runs (14 atoms, 4 bands): from 3 s (80 irreducible k-points) to 6 s (1,018 irreducible k-points) on 4 vCPUs (AMD EPYC), summing to 16 s.", "Together these used 37 vCPU-minutes."]}}